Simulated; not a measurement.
{"material": "Ga0.75Sc0.25N with Al on 16.7% of the cation sites, stress-free", "series": ["Ga0.75Sc0.25N with 8 X on cation sites, in a cell of 48 formula units, stress-free: the element X changes", "Ga0.75Sc0.25N with n Al on cation sites, in a cell of 48 formula units, stress-free: the number n changes"], "method": "Plane-wave PAW DFT in our DFT code, with static nuclei, in a neutral periodic cell of 48 formula units, Ga28Sc12Al8N48. Structures were searched with the learned potential PET-MAD, which also proposed the steps, and relaxed on r²SCAN+rVV10's forces at the k-point (¼, ¼, ¼). Values in r²SCAN, PBEsol and LDA are each relaxed again in that functional, on its own lattice, and HSE06's are single points on the r²SCAN+rVV10 structures. Energies, gaps and charges are taken on four k-points that include Γ, after a search for lower electronic states, which also tries spin in the main method, and in the others if the gap is narrow. A gap is between the last filled and the first empty level there, a defect's included. The smooth cutoff is centred at 570 eV, or 510 eV in HSE06. The cell's size and c/a are free, and it keeps its hexagonal shape. The cations are in one fixed quasi-random arrangement. Coordinations are Hoppe's effective ones, with their weighted bond lengths. The dopants' and vacancies' sites aren't searched again in the reversed state, so it can differ in energy. Uniform reversal is a climbing elastic band on which the columns of atoms along c are held in step. The atoms are otherwise free. A barrier is its top over the starting state. That top wasn't tested for a second unstable direction, so a lower way may lie beside it. The polarisation is half the charge that a reversal moves along c, by Berry phases. Those phases, and the images' and the reversed state's energies, are at (¼, ¼, ¼). The steepest slope is the field along c at which the band's own path would run downhill throughout. Nothing is relaxed in a field, so it only estimates the intrinsic coercive field. Real films switch by nuclei and moving walls, at lower fields. The free path holds no atoms, and its barrier depends on the cell's size. It was searched with PET-MAD, on which its way between the saddles rests. The other methods have only the saddle that is highest in the main one.", "known_errors": ["The checks against measurements give mean differences, for r²SCAN+rVV10 unless another method is named. Our marks were set beforehand. A value's is in brackets, and changes between compositions or stresses have to be within 50% of their size, with 80% going the right way.", "The polarisation, against the remanent one of AlScN, AlBN, AlYN, AlGdN, GaScN and ZnMgO films: 7% off on 15 values (mark 10%); the changes are 37% off; 6 of 6 go the right way. This met our marks.", "The steepest slope of a uniform reversal's energy against its polarisation, in stress-free cells, against alloy films' coercive fields: 4.0 times as large on 9 values (mark 50%). This missed our marks. In clamped AlScN it's 6 times. Films switch by nuclei and moving walls.", "That slope's relative changes, against those of coercive fields: the changes are 39% off; 12 of 14 go the right way. This met our marks.", "Barriers have no measured values. Other dopants weren't checked, nor the effects of vacancies.", "VASP's r²SCAN+rVV10 differs by 1% on 6 barriers (of 228 meV per formula unit on average).", "In undoped crystals, on 24 barriers (of 409 meV per formula unit on average), the differences from the RPA are 3% for r²SCAN+rVV10, 4% for r²SCAN, 8% for PBEsol, 4% for LDA and 2% for HSE06.", "The free path is searched twice, the second time harder, and the lower sound one is kept. ", "Our DFT code warns that the Berry phases' mesh is coarse, but 2×2×4 k-points changed 7 polarisations by 0.2% at most.", "Another quasi-random arrangement of the dopants changed 12 uniform barriers by 4% on average, and 19 meV per formula unit at most."], "starting_state": {"r²SCAN+rVV10": {"a_A": 3.257, "c_A": 5.15, "c_over_a": 1.581, "mean_u": 0.3851, "least_and_most_buckling_of_a_column_A": [0.44, 0.65], "volume_per_cation_site_A3": 23.65, "by_element": {"Ga": {"coordination": 4.0, "bond_A": 1.955, "bader_charge_e": 1.65}, "Al": {"coordination": 4.0, "bond_A": 1.905, "bader_charge_e": 2.49}, "Sc": {"coordination": 4.0, "bond_A": 2.074, "bader_charge_e": 1.89}, "N": {"coordination": 3.9, "bond_A": 1.967, "bader_charge_e": -1.85}}}, "gap_eV": {"r²SCAN+rVV10": 3.15, "HSE06": 3.97}}, "uniform_reversal": {"by the layered hexagonal structure": {"motion": "Each buckled layer flattens, and buckles the other way.", "barrier_meV_per_formula_unit": {"r²SCAN+rVV10": 237.1, "r²SCAN": 248.1, "PBEsol": 213.1, "LDA": 214.3, "HSE06": 243.5}, "polarisation_uC_per_cm2": {"r²SCAN+rVV10": 120.6, "r²SCAN": 120.5, "PBEsol": 120.6, "LDA": 122.6}, "steepest_slope_as_a_field_there_and_back_MV_per_cm": {"r²SCAN+rVV10": [24.4, 24.5], "r²SCAN": [25.6, 25.3], "PBEsol": [22.2, 22.1], "LDA": [22.6, 22.5]}, "reversed_state's_energy_meV_per_formula_unit": {"r²SCAN+rVV10": 1.2, "r²SCAN": 1.1, "PBEsol": 0.8, "LDA": 1.1}, "r²SCAN+rVV10": {"anions'_mean_travel_against_the_cations_A": 1.186, "effective_charge_of_an_anion_over_that_travel_e": -3.0, "images": {"charge_switched_uC_per_cm2": [0.0, 6.7, 16.2, 30.1, 50.6, 80.7, 120.6, 161.4, 191.2, 211.4, 225.0, 234.6, 241.3], "energy_meV_per_formula_unit": [0.0, 10.6, 41.5, 91.3, 153.3, 211.4, 237.0, 210.6, 152.8, 91.9, 42.8, 11.8, 1.2], "largest_force_left_eV_per_A": 0.03}}, "top": {"r²SCAN+rVV10": {"a_A": 3.411, "c_A": 4.491, "c_over_a": 1.317, "mean_u": 0.5002, "least_and_most_buckling_of_a_column_A": [-0.01, 0.0], "volume_per_cation_site_A3": 22.62, "by_element": {"Ga": {"coordination": 4.1, "bond_A": 1.992, "bader_charge_e": 1.68}, "Al": {"coordination": 4.3, "bond_A": 1.959, "bader_charge_e": 2.51}, "Sc": {"coordination": 4.7, "bond_A": 2.119, "bader_charge_e": 1.9}, "N": {"coordination": 4.2, "bond_A": 2.014, "bader_charge_e": -1.87}}}, "gap_eV": {"r²SCAN+rVV10": 2.25, "HSE06": 3.02}}}}, "lowest_free_path_found": {"search": "PET-MAD relaxed 10 paths, towards 1 reversed state. The one that was kept, by its r²SCAN+rVV10 top, began as the route by the layered hexagonal structure, taken by single columns. It has 20 high summits in PET-MAD, of which r²SCAN+rVV10 refined 1.", "barrier_meV_per_formula_unit": {"r²SCAN+rVV10": 89.7, "r²SCAN": 85.5, "PBEsol": 83.8, "LDA": 88.8, "HSE06": 83.3}, "r²SCAN+rVV10": {"barrier_eV_per_cell": 4.31, "barrier_over_the_lowest_uniform_one": 0.38, "columns_at_the_top": {"under a fifth of the way": 7, "on their way": 1, "over four fifths of the way": 16}}, "top": {"r²SCAN+rVV10": {"a_A": 3.274, "c_A": 5.189, "c_over_a": 1.585, "mean_u": 0.5421, "least_and_most_buckling_of_a_column_A": [-0.67, 0.65], "volume_per_cation_site_A3": 24.08, "by_element": {"Ga": {"coordination": 3.9, "bond_A": 1.95, "bader_charge_e": 1.65}, "Al": {"coordination": 4.0, "bond_A": 1.902, "bader_charge_e": 2.5}, "Sc": {"coordination": 4.0, "bond_A": 2.074, "bader_charge_e": 1.9}, "N": {"coordination": 3.8, "bond_A": 1.963, "bader_charge_e": -1.85}}}, "gap_eV": {"r²SCAN+rVV10": 2.79, "HSE06": 3.59}}}, "changes": {"from": "GaN with Sc on 25% of the cation sites, stress-free", "the barrier to uniform reversal by the layered hexagonal structure, in meV per formula unit": {"r²SCAN+rVV10": -31.1, "r²SCAN": -30.7, "PBEsol": -35.2, "LDA": -37.8, "HSE06": -32.6, "methods_agree_on_the_sign": "yes"}, "the barrier on the lowest free path found, in meV per formula unit": {"r²SCAN+rVV10": -5.7, "r²SCAN": -5.2, "PBEsol": -4.9, "LDA": -5.6, "HSE06": -4.8, "methods_agree_on_the_sign": "yes"}, "the polarisation that reverses by the layered hexagonal structure, in μC/cm²": {"r²SCAN+rVV10": -0.8, "r²SCAN": -0.6, "PBEsol": -0.9, "LDA": -1.1, "methods_agree_on_the_sign": "yes"}}, "r²SCAN+rVV10_structure_at_the_top_by_the_layered_hexagonal_structure": {"cell_A": [[10.233, 0.0, 0.0], [0.0, 11.816, 0.0], [0.0, 0.0, 8.982]], "fractional_positions": {"Ga": "0.9961 0.0050 0.9703; 0.1592 0.2538 0.9660; 0.9996 0.1648 0.2259; 0.1642 0.4138 0.2230; 0.9941 0.0004 0.4723; 0.9938 0.1696 0.7170; 0.9976 0.4987 0.9715; 0.1607 0.9187 0.2215; 0.9969 0.5005 0.4707; 0.1607 0.7507 0.4704; 0.9945 0.6645 0.7172; 0.1596 0.9182 0.7203; 0.3285 0.1711 0.2234; 0.5003 0.4127 0.2219; 0.5059 0.2468 0.4748; 0.3323 0.4972 0.9665; 0.5051 0.7447 0.9678; 0.5022 0.9200 0.2220; 0.5062 0.7513 0.4736; 0.5051 0.9145 0.7206; 0.8367 0.2530 0.9708; 0.6701 0.1615 0.2228; 0.8316 0.2483 0.4731; 0.6739 0.1646 0.7233; 0.8348 0.7470 0.9730; 0.8381 0.9153 0.2265; 0.6716 0.5006 0.4735; 0.8368 0.9137 0.7166", "Al": "0.1579 0.2514 0.4764; 0.1561 0.4179 0.7162; 0.0013 0.6682 0.2268; 0.6719 0.9973 0.4731; 0.8359 0.4197 0.7221; 0.6702 0.5037 0.9672; 0.8370 0.7511 0.4697; 0.6766 0.6686 0.7181", "Sc": "0.1562 0.7514 0.9704; 0.3300 0.9993 0.9718; 0.5045 0.2529 0.9763; 0.3337 0.9981 0.4700; 0.3279 0.1722 0.7191; 0.5082 0.4195 0.7201; 0.3329 0.6676 0.2204; 0.3286 0.4925 0.4696; 0.3341 0.6687 0.7189; 0.6740 0.9944 0.9705; 0.8354 0.4143 0.2218; 0.6694 0.6690 0.2238", "N": "0.9986 0.0022 0.2220; 0.1621 0.2501 0.2314; 0.9989 0.1656 0.4722; 0.1517 0.4104 0.4778; 0.9966 0.0038 0.7207; 0.1509 0.2582 0.7112; 0.9980 0.1699 0.9709; 0.1635 0.4177 0.9621; 0.0095 0.5068 0.2216; 0.1573 0.7545 0.2186; 0.9977 0.6656 0.4636; 0.1551 0.9137 0.4705; 0.9969 0.5007 0.7210; 0.1544 0.7530 0.7222; 0.9882 0.6594 0.9808; 0.1545 0.9238 0.9713; 0.3323 0.0029 0.2229; 0.5010 0.2459 0.2247; 0.3283 0.1781 0.4744; 0.5127 0.4127 0.4737; 0.3325 0.9931 0.7201; 0.5115 0.2451 0.7258; 0.3222 0.1752 0.9688; 0.5049 0.4277 0.9673; 0.3323 0.4881 0.2223; 0.5009 0.7599 0.2236; 0.3324 0.6726 0.4706; 0.5133 0.9152 0.4735; 0.3209 0.4928 0.7141; 0.5168 0.7497 0.7181; 0.3377 0.6629 0.9692; 0.5012 0.9060 0.9694; 0.6701 0.9971 0.2285; 0.8341 0.2414 0.2266; 0.6683 0.1598 0.4711; 0.8327 0.4166 0.4779; 0.6720 0.9989 0.7154; 0.8319 0.2560 0.7176; 0.6800 0.1678 0.9748; 0.8315 0.4174 0.9662; 0.6592 0.4956 0.2105; 0.8453 0.7530 0.2357; 0.6735 0.6655 0.4757; 0.8315 0.9146 0.4722; 0.6833 0.5094 0.7305; 0.8347 0.7498 0.7076; 0.6721 0.6656 0.9666; 0.8447 0.9075 0.9711"}}, "run_times": ["one route's r²SCAN+rVV10 relaxations and elastic bands in our DFT code, with starts and steps from PET-MAD (96 atoms): 447 s on 8 vCPUs (AMD EPYC).", "a search for paths with PET-MAD, and its r²SCAN+rVV10 saddles in our DFT code, 2 runs (96 atoms): 2,606 to 4,607 s each on 16 vCPUs (AMD EPYC).", "r²SCAN+rVV10 single points in our DFT code, with a search for lower electronic states and Bader charges (96 atoms): 1,325 s on 8 vCPUs (Intel Xeon).", "the phases, bands and saddle relaxed again in r²SCAN, in our DFT code, with steps from PET-MAD (96 atoms): 1,095 s on 8 vCPUs (Intel Xeon).", "r²SCAN single points in our DFT code, with a search for lower electronic states (96 atoms): 671 s on 8 vCPUs (Intel Xeon).", "the phases, bands and saddle relaxed again in PBEsol, in our DFT code, with steps from PET-MAD (96 atoms): 788 s on 8 vCPUs (Intel Xeon).", "PBEsol single points in our DFT code, with a search for lower electronic states (96 atoms): 199 s on 8 vCPUs (Intel Xeon).", "the phases, bands and saddle relaxed again in LDA, in our DFT code, with steps from PET-MAD (96 atoms): 561 s on 8 vCPUs (Intel Xeon).", "LDA single points in our DFT code, with a search for lower electronic states (96 atoms): 227 s on 8 vCPUs (Intel Xeon).", "HSE06 single points in our DFT code, with a search for lower electronic states (96 atoms): 46 s on one H100.", "r²SCAN+rVV10 single points in our DFT code, with a search for lower electronic states and Berry phases (96 atoms): 247 s on 16 vCPUs (AMD EPYC).", "r²SCAN single points in our DFT code, with a search for lower electronic states and Berry phases (96 atoms): 1,328 s on 8 vCPUs (Intel Xeon).", "PBEsol single points in our DFT code, with a search for lower electronic states and Berry phases (96 atoms): 208 s on 8 vCPUs (Intel Xeon).", "LDA single points in our DFT code, with a search for lower electronic states and Berry phases (96 atoms): 131 s on 8 vCPUs (AMD EPYC)."]}